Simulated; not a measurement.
{"formula": "Ba4Zr3O10", "space_group": "I4/mmm", "property": "quasiparticle band gap", "method": {"name": "G₀W₀ from r²SCAN, without phonons or spin–orbit coupling, but for the values that name the coupling", "program": "dft", "known_error": "In our tests on 47 oxides of early transition metals, G₀W₀ from r²SCAN was nearly always too wide: by 0.3 eV on average against ten band gaps, and by 1.2 against 37 edges of absorption. With Ti, V or Cr that is probably partly because our basis is incomplete."}, "notes": ["For the gap with spin–orbit coupling, each band edge is moved as the coupling moves it in r²SCAN.", "Excitons absorb light below this gap: by some tens of meV in a covalent semiconductor, by up to several tenths of an eV in an oxide, and by 1 to 4 eV where molecular ions or separate groups, such as NO₂⁻ or VO₄³⁻, hold them.", "The DFT code gives the quasiparticle levels, and our own scripts extrapolate them in plane waves and k-points and interpolate them onto a denser mesh of k-points.", "Coordinates of k are in the reciprocal axes of the conventional cell."], "structure": {"cell": {"a": 4.204, "c": 30.258}, "sites": [["Ba", "4e", 0, 0, 0.2963], ["Ba", "4e", 0, 0, 0.4311], ["Zr", "2a", 0, 0, 0], ["Zr", "4e", 0, 0, 0.1399], ["O", "4c", 0, 0.5, 0], ["O", "4e", 0, 0, 0.0695], ["O", "4e", 0, 0, 0.2089], ["O", "8g", 0, 0.5, 0.139]], "relaxed_in": "r²SCAN", "starting_structure": "a calculated one from the Alexandria database"}, "values": {"band_gap_eV": 5.22, "gap_type": "indirect", "valence_top_at": "zone-boundary point k = (0.5, 0.5, 0)", "conduction_bottom_at": "Γ", "least_direct_gap_eV": 5.45, "least_direct_gap_at": "Γ", "numerical_error_eV": 0.09, "quasiparticle_weight_at_valence_top": 0.76, "quasiparticle_weight_at_conduction_bottom": 0.82, "gap_between_the_same_states_in_r²SCAN_eV": 3.72, "gap_between_the_same_states_with_bare_exchange_eV": 13.9, "band_gap_with_spin_orbit_eV": 5.22, "least_direct_gap_with_spin_orbit_eV": 5.43}, "ground_state": {"method": "r²SCAN", "program": "dft", "energy_above_hull_meV_per_atom": 0, "band_gap_eV": 3.72, "magnetic_order": "none"}, "notes_on_the_results": {"notes": ["On 25 k-points, with the screening and the empty bands cut off at 100 eV, G₀W₀'s gap is an unconverged 4.83 eV. Extrapolating the mesh, from 9 and 25 points, changes that by +0.01 eV. Extrapolating the basis, by runs with harder PAW files and cutoffs of up to 260 eV on a coarser mesh, and by a remainder that is fitted to higher cutoffs in small cells, changes it by +0.38 eV. An edge lies between the mesh's points, where the correction is interpolated. The numerical error is about ±0.09 eV, mostly from the basis.", "Spin–orbit coupling changes r²SCAN's gap by under 0.02 eV."]}, "run_times": {"this_property": ["G₀W₀@r²SCAN quasiparticle energies with their ground state, 2 runs (17 atoms, 675 bands, 100 eV screening cutoff): 23 s (9 k-points) and 56 s (16 k-points) on 4 vCPUs (AMD EPYC).", "G₀W₀@r²SCAN quasiparticle energies with their ground state, 3 runs (17 atoms): from 22 s (25 k-points, 675 bands, 100 eV screening cutoff) to 69 s (16 k-points, 1,355 bands, 165 eV screening cutoff) on 16 vCPUs (AMD EPYC), summing to 2.1 min.", "G₀W₀@r²SCAN quasiparticle energies with their ground state (17 atoms, 16 k-points, 2,614 bands, 260 eV screening cutoff): 95 s on 60 vCPUs (AMD EPYC).", "r²SCAN single point with band energies (17 atoms, 49 k-points, bands at 4 k-points): 13 s on 4 vCPUs (Intel Xeon Platinum 8375C).", "r²SCAN+SOC single point with band energies (17 atoms, 49 k-points, with a search for the band edges over many further k-points): 34 s on 16 vCPUs (AMD EPYC).", "Together these used 2.4 vCPU-hours."]}}